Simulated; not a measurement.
{"formula": "CsPaOBr4", "space_group": "C2/m", "property": "refractive index and optical absorption", "method": {"name": "r²SCAN+rVV10 by independent particles, moved to HSE06's gap, without excitons, local fields, phonons or spin–orbit coupling", "program": "dft", "known_error": "In our tests on 54 crystals with direct gaps over 1.2 eV, it missed the refractive index measured below the gap by 3% on average, while Abbe numbers were about a quarter too high, and absorption near the edge was often only half the measured."}, "notes": ["If p, d or f levels of Pa form a band edge, spin–orbit coupling mixes them, which can brighten a weak or forbidden transition, though not one that parity forbids, and can shrink the spread between polarisations. r²SCAN+rVV10 misplaces the f levels of Pa, so the transitions from or to them are unreliable.", "The onsets share the error of HSE06's gap. In our three tests on gaps that end in an empty f level, HSE06 without spin–orbit coupling lay 0 to 1.1 eV above the measured optical gap.", "The remaining notes are on the crystal's structure and ground state.", "Few compounds of Pa have been made, so a missing competing phase is likelier than usual.", "Where empty 5f levels set the gap, that in r²SCAN+rVV10 can be far narrower than a hybrid functional's, and we haven't tested it against measurement.", "With spin–orbit coupling a gap in r²SCAN+rVV10 is usually too narrow, so it needn't be nearer the real one than the gap without."], "caution": "Some of these results are doubtful; see the notes after them.", "structure": {"cell": {"a": 13.282, "b": 4.17, "c": 8.688, "beta": 110.07}, "sites": [["Cs", "2a", 0, 0, 0], ["Pa", "2d", 0, 0.5, 0.5], ["O", "2c", 0, 0, 0.5], ["Br", "4i", 0.3432, 0, 0.1914], ["Br", "4i", 0.3527, 0, 0.658]], "relaxed_in": "r²SCAN+rVV10", "starting_structure": "a guess, made by putting other elements into another crystal's structure, and relaxing or resizing it with learned potentials"}, "values": {"refractive_index_at_long_wavelengths": 1.88, "electronic_permittivity": 3.55, "refractive_index_at_589_nm": 1.94, "refractive_index_at_589_nm_by_polarisation": {"along b": 1.85, "nearly perpendicular to the bc plane": 1.96, "at 9° from c": 2.0}, "birefringence_at_long_wavelengths": 0.122, "birefringence_at_589_nm": 0.147, "abbe_number": 23, "onset_of_direct_absorption_at_1_per_μm_eV": 4.05, "onset_above_band_gap_eV": 0.35, "onset_of_direct_absorption_at_10_per_μm_eV": 4.24, "direct_absorption_at_589_nm_per_μm": 0, "efficiency_of_an_ideal_solar_cell_0.5_μm_thick_by_direct_absorption_percent": 0.0}, "ground_state": {"method": "r²SCAN+rVV10", "program": "dft", "energy_above_hull_meV_per_atom": 2, "magnetic_order": "none"}, "notes_on_the_results": {"notes": ["Every transition is moved up by 1.30 eV, which makes the least direct gap 3.84 eV, as in HSE06. The band gap in HSE06 is 3.70 eV, and without phonons nothing is absorbed between the two.", "The transition across r²SCAN+rVV10's least direct gap, at Γ, is forbidden or nearly so: its Kane energy 2|p|²/m is under 0.01 eV. The first transition at that point whose mean Kane energy is 1 eV or more lies 2.90 eV higher.", "Some polarisation reaches 1 per μm at 3.99 eV, and at 4.22 eV all of them do, a spread of 0.23 eV. The first polarisation lies perpendicular to the bc plane and the last along b, 90° apart.", "Up to 11 eV, the mean ε₂, smoothed by 0.1 eV, has peaks of 2.6 at 4.6 eV, 3.1 at 6.7 eV, 3.1 at 7.5 eV and 5.0 at 9.6 eV.", "Spin–orbit coupling, which is left out, narrows the least direct gap by 0.22 eV, and may move the onsets by as much.", "The remaining notes are on the crystal's structure and ground state.", "The crystal's strongest bonds, judged by their lengths, formed layers before its relaxation, and now form a three-dimensional network."]}, "run_times": {"this_property": ["HSE06 single point with band energies (7 atoms, 48 k-points, bands at 5 k-points): 89 s on 16 vCPUs (AMD EPYC).", "r²SCAN+rVV10 single point with independent-particle optics (7 atoms, 100 k-points, 80 bands, k·p interpolation between the k-points): 48 s on 4 vCPUs (AMD EPYC).", "r²SCAN+rVV10 single point with independent-particle optics (7 atoms, 100 k-points, 1 k-point for the optics, 29 empty bands): 28 s on 4 vCPUs (AMD EPYC).", "Together these used 29 vCPU-minutes."]}}